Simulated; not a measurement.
{"film": "amorphous In–Ga–Zn oxide (In:Ga:Zn = 2:1:1)", "defect": "an oxygen vacancy", "method": "Plane-wave PAW DFT in VASP 6.6.1, with the potentials In_d, Ga_d_GW, Zn, O and H, at 450 eV, in a periodic amorphous cell of about 72 metal atoms, made self-consistent at the one k-point (¼, ¼, ¼). Each run begins with a rough one in PBEsol, which in a charged cell gives a BRMIX warning, as it starts from neutral atoms. Every run is a single point at a structure that r²SCAN relaxed in our DFT code, in a cell that a learned potential had quenched. A defect's structure is a minimum from a search about one site. It needn't be the lowest there, nor its charge the stable one. The cell has one defect for about 100 O, and a uniform background cancels any charge. Its O are matched to the perfect film's by the least movement, which also names any vacant site, and a distance from the defect is from the nearest of that site and its H. The O K edge is the absorption of X-rays by one O's 1s electron, in the dipole approximation, as the mean of three polarisations. The cell is made self-consistent, without spin, with a whole 1s electron or half of one taken from that O and from the cell, in the meta-GGA r²SCAN or LAK. With that density held, the empty levels are found at four special k-points. A line's energy is its level, plus the cost in total energy of the whole hole in the same functional, plus one constant for each method, which puts crystalline ZnO's highest peak at 537.6 eV, the median of seven published spectra, which span 1.1 eV. Lines are Gaussians, 1 eV wide at half height, and there are no vibrations or excitations of a second electron. Everything is for 528 to 548 eV. The edge is where the cross-section first reaches 0.25 Mb, the mean energy is weighted by it, and a peak is a maximum that stands out by 3% of the highest. An initial-state shift is the depth of r²SCAN's 1s level with no hole, less the mean in the perfect cell. For that, the levels of the half of the atoms that lie furthest from the defect are aligned with the perfect cell's. The O is the hydroxyl's, or at a vacancy the one within 4 Å whose level the vacancy changes most, up or down. It's compared with the O at the same site of the perfect film. A film's spectrum would be the mean over all its O. The initial-state shifts aren't corrected for the charged defect's periodic images or background. In, Ga and Zn count as bonded to O within 2.65, 2.35 and 2.5 Å, and to H within 2.45, 2.2 and 2.25, and H to O within 1.3.", "film's_making": "The film is modelled by 8 cubic, periodic and stoichiometric cells of 171 atoms, with no surface and no hydrogen of their own. A learned potential cooled each from a melt, at 10 K/ps from 1,900 to 700 K, at no pressure. r²SCAN relaxed the cells to zero pressure, though a cube keeps a shear stress of about 1 GPa, and aged them: it put a vacancy (neutral, and +2) or a proton at each O, or a hydride beside each metal atom, relaxed, undid that and relaxed again, and kept any form that was over 0.04 eV lower with no O–O or metal–metal bond. A wider search can still find lower ones. A sputtered or ALD film isn't made so, and its structure may differ.", "known_errors": "At three sites in r²SCAN with a whole hole, a 3×3×3 mesh in place of the four k-points changed the cross-section by 1% on average, and moved the edge and peaks by at most 0.1 eV, though a faint peak can come or go. No larger cell was tried, and no second code has repeated a spectrum.", "lab_check": "Six measured peaks of crystalline β-Ga₂O₃, In₂O₃ and Mg(OH)₂ were compared with our nearest ones. On the scale that we had fixed beforehand, from the highest peaks of ZnO and MgO, r²SCAN's with a whole hole were 1.0 eV off on average, or 30% of the peaks' spacing, which misses our bar of 15%. That matched different peaks of MgO, so after seeing the spectra we set the scale here on ZnO alone. On it the miss is 0.5 eV (15%) with a whole hole in either functional, which is no fresh test. Half a hole does as well on the oxides, but gives no separate first peak in the hydroxide. The heights weren't checked, and we found no measured spectrum of a film like these or of a defect.", "series": "O K edges: oxygen vacancies in amorphous In–Ga–Zn oxide (In:Ga:Zn = 2:1:1)", "cell": {"name": "cell 2, site 155", "atoms_with_no_defect": "In36 Ga18 Zn18 O99", "side_Å": 13.01, "film's_density_g/cm³": 6.1}, "charge": "+2", "metals_about_the_vacant_site_in_the_perfect_film": "In2Zn2", "atoms_within_4_Å_of_the_defect_or_described_below,_by_their_numbers_in_this_cell,_xyz_in_Å": "the vacant site: 0.00 0.00 0.00; O 97: -0.70 1.65 0.34; Zn 66: -1.53 0.47 1.54; Zn 62: 2.20 -0.93 0.07; In 11: -0.89 -0.30 -2.29; O 136: 0.97 -2.24 0.57; O 147: 0.88 0.70 -2.33; In 15: 1.17 2.20 -0.91; O 169: -1.98 -1.68 -1.00; Ga 38: -0.50 -2.77 -0.45; O 130: 2.71 0.94 -0.18; O 162: 0.35 -2.06 -2.05; O 140: -0.66 -0.20 3.09; In 3: 0.32 -1.94 2.50; O 78: 2.11 -0.58 2.33; O 99: -1.49 -2.84 1.40; Ga 47: -0.55 3.22 1.32; O 153: -2.40 1.14 -2.33; O 105: -3.32 -0.03 1.25; O 125: 1.35 3.19 1.04; In 34: 2.71 1.58 1.91; O 120: 3.18 -1.17 -1.71; O 157: -0.20 3.33 -1.97", "about_this_form": ["The film doesn't go back once this defect is undone, so its changes include a lasting rearrangement."], "O": "atom 136", "is": "the most changed O within 4 Å", "neighbours_(and_how_many_O_each_metal_has)": "Ga at 1.86 Å (5 O), Zn at 1.87 Å (4 O), In at 2.05 Å (5 O)", "from_the_defect_Å": 2.51, "in_the_perfect_film": "Ga at 1.88 Å (5 O), Zn at 1.95 Å (5 O), In at 2.06 Å (5 O)", "moved_from_there_Å": 0.37, "initial-state_shift_in_r²SCAN_eV": 0.08, "of_which_the_change_from_the_perfect_film_eV": 0.62, "absorption_in_the_perfect_film": {"cross-section_in_Mb_at_every_0.5_eV_from_528_eV": {"r²SCAN, whole hole": "0.00 0.00 0.00 0.01 0.04 0.11 0.22 0.30 0.35 0.51 0.73 0.93 1.04 0.97 0.73 0.54 0.50 0.53 0.56 0.58 0.57 0.53 0.51 0.53 0.57 0.59 0.66 0.72 0.67 0.61 0.56 0.48 0.45 0.45 0.43 0.41 0.37 0.32 0.31 0.32 0.36", "r²SCAN, half a hole": "0.00 0.00 0.01 0.02 0.07 0.15 0.25 0.32 0.40 0.51 0.62 0.80 1.07 1.14 0.92 0.71 0.65 0.65 0.65 0.66 0.64 0.60 0.58 0.61 0.63 0.68 0.80 0.82 0.79 0.77 0.69 0.60 0.58 0.57 0.54 0.48 0.42 0.38 0.38 0.41 0.43", "LAK, whole hole": "0.00 0.00 0.00 0.01 0.05 0.13 0.23 0.28 0.35 0.56 0.78 0.92 0.96 0.88 0.69 0.55 0.51 0.53 0.56 0.58 0.55 0.50 0.49 0.50 0.53 0.56 0.61 0.67 0.65 0.61 0.56 0.48 0.43 0.42 0.41 0.40 0.36 0.32 0.31 0.33 0.36"}, "peaks_in_eV_(and_Mb)": {"r²SCAN, whole hole": "534.1 (1.05), 537.7 (0.59), 541.5 (0.72)", "r²SCAN, half a hole": "534.3 (1.16), 541.3 (0.83)", "LAK, whole hole": "533.9 (0.96), 537.5 (0.58), 541.6 (0.67)"}, "edge_eV": {"r²SCAN, whole hole": 531.14, "r²SCAN, half a hole": 530.98, "LAK, whole hole": 531.15}, "mean_energy_eV": {"r²SCAN, whole hole": 538.71, "r²SCAN, half a hole": 538.94, "LAK, whole hole": 538.67}}, "absorption_with_the_defect": {"cross-section_in_Mb_at_every_0.5_eV_from_528_eV": {"r²SCAN, whole hole": "0.00 0.00 0.00 0.00 0.01 0.05 0.13 0.24 0.34 0.54 0.76 0.82 0.80 0.74 0.78 0.86 0.81 0.65 0.51 0.52 0.55 0.55 0.51 0.47 0.46 0.50 0.54 0.58 0.59 0.53 0.49 0.46 0.41 0.41 0.47 0.54 0.53 0.51 0.46 0.42 0.42", "r²SCAN, half a hole": "0.00 0.00 0.00 0.00 0.02 0.08 0.18 0.29 0.38 0.57 0.73 0.77 0.75 0.70 0.81 1.02 1.02 0.81 0.68 0.66 0.65 0.64 0.59 0.53 0.53 0.57 0.64 0.71 0.68 0.64 0.59 0.50 0.45 0.48 0.56 0.60 0.63 0.60 0.53 0.50 0.52", "LAK, whole hole": "0.00 0.00 0.00 0.00 0.01 0.07 0.16 0.25 0.38 0.62 0.80 0.80 0.73 0.65 0.73 0.85 0.81 0.62 0.50 0.53 0.54 0.51 0.48 0.44 0.44 0.47 0.51 0.53 0.55 0.50 0.48 0.46 0.41 0.40 0.46 0.52 0.51 0.49 0.45 0.42 0.41"}, "peaks_in_eV_(and_Mb)": {"r²SCAN, whole hole": "533.4 (0.82), 535.5 (0.86), 538.1 (0.56), 541.8 (0.59), 545.6 (0.54)", "r²SCAN, half a hole": "533.6 (0.77), 535.7 (1.06), 541.6 (0.71), 546.0 (0.63)", "LAK, whole hole": "533.2 (0.81), 535.6 (0.86), 537.8 (0.55), 541.8 (0.55), 545.6 (0.52)"}, "edge_eV": {"r²SCAN, whole hole": 531.55, "r²SCAN, half a hole": 531.3, "LAK, whole hole": 531.49}, "mean_energy_eV": {"r²SCAN, whole hole": 539.03, "r²SCAN, half a hole": 539.19, "LAK, whole hole": 538.95}}, "change_from_the_perfect_film_eV": {"edge": {"r²SCAN, whole hole": 0.41, "r²SCAN, half a hole": 0.32, "LAK, whole hole": 0.34}, "mean energy": {"r²SCAN, whole hole": 0.32, "r²SCAN, half a hole": 0.25, "LAK, whole hole": 0.28}}, "run_times": ["r²SCAN ground state, with core levels and field gradients, in VASP, 2 runs (170 to 171 atoms): 487 to 999 s each on 16 vCPUs (AMD EPYC).", "r²SCAN single point with a core hole, and its absorption at that density, in VASP, 2 runs (170 to 171 atoms): 2,316 to 2,753 s each on 16 vCPUs (AMD EPYC).", "r²SCAN single point with half a core hole, and its absorption at that density, in VASP, 2 runs (170 to 171 atoms): 1,782 to 2,316 s each on 16 vCPUs (Intel Xeon).", "LAK single point with a core hole, and its absorption at that density, in VASP, 2 runs (170 to 171 atoms): 1,905 to 3,033 s each on 16 vCPUs (Intel Xeon).", "LAK ground state, with core levels and field gradients, in VASP, 2 runs (170 to 171 atoms): 564 to 765 s each on 16 vCPUs (AMD EPYC, Intel Xeon)."]}